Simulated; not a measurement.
{"formula": "Ca3InAs3", "space_group": "Pnma", "property": "band gap under pressure", "method": {"name": "r²SCAN+rVV10, from cells of slightly less and more volume with the shape and atoms relaxed, at 0 K", "program": "dft", "known_error": "In our tests of r²SCAN on nine mostly stiff crystals without moments, the gap's dE/d ln V was on average 1.0 eV from the measured one and its dE/dP 7 meV per GPa, though a soft crystal's error per GPa can be many times that."}, "caution": "Some of these results are doubtful; see the notes after them.", "structure": {"cell": {"a": 12.276, "b": 4.255, "c": 13.707}, "sites": [["Ca", "4c", 0.0619, 0.25, 0.1053], ["Ca", "4c", 0.2694, 0.25, 0.2871], ["Ca", "4c", 0.3448, 0.25, 0.0037], ["In", "4c", 0.0548, 0.25, 0.6999], ["As", "4c", 0.0506, 0.25, 0.3666], ["As", "4c", 0.108, 0.25, 0.8897], ["As", "4c", 0.2581, 0.25, 0.6261]], "relaxed_in": "r²SCAN+rVV10", "starting_structure": "a calculated one from the Alexandria database"}, "values": {"gap_slope_with_pressure_meV_per_GPa": null, "gap_slope_with_log_volume_eV": null, "least_direct_gap_slope_with_log_volume_eV": null, "hydrostatic_bulk_modulus_GPa": 49.1}, "ground_state": {"method": "r²SCAN+rVV10", "program": "dft", "energy_above_hull_meV_per_atom": 0, "band_gap_eV": 1.09, "magnetic_order": "none"}, "notes_on_the_results": {"notes": ["With 2% less and more volume (steps of 0.02 in ln V), and the shape and atoms relaxed, the pressure changes by +1.03 and −0.94 GPa, which is a bulk modulus of 49.1 GPa. Each 1% of volume changes a by 0.33%, b by 0.22% and c by 0.44%.", "The r²SCAN+rVV10 gap changes by −40 meV when squeezed and by +20 meV when stretched. Those make no single slope. The squeezed side alone gives a dE/d ln V of 2.00 eV and the stretched side 1.01, and neither counts as a result.", "The least direct gap changes by −40 meV when squeezed and by +20 meV when stretched. Those make no single slope. The squeezed side alone gives a dE/d ln V of 2.00 eV and the stretched side 1.01, and neither counts as a result.", "The remaining notes are on the crystal's structure and ground state.", "At its size, the gap in r²SCAN+rVV10 is typically 20 to 40% too narrow, by our tests, and can be under half the real one."]}, "run_times": {"this_property": ["r²SCAN+rVV10 relaxation in a fixed cell, 6 runs (28 atoms, 81 k-points): from 25 s to 56 s (both of those: 3 steps) on 16 vCPUs, summing to 4.0 min.", "r²SCAN+rVV10 single point with band energies, 3 runs (28 atoms, 12 k-points, bands at 14 k-points): 9 to 14 s each on 16 vCPUs, summing to 36 s.", "Together these used 73 vCPU-minutes."]}}